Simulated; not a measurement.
{"formula": "Co2As2O7", "space_group": "P1", "property": "effective masses", "method": {"name": "r²SCAN+U without spin–orbit coupling or phonons, as the bare bands' conductivity masses, averaged over each edge's carriers at 300 K", "program": "The DFT code and BoltzTraP2 26.3.1"}, "notes": ["A carrier's mass is the harmonic mean over directions.", "The distance to the next band is the least at one k-point, among the states within 0.1 eV of the edge.", "The moments are held in their order, which a real crystal may have lost at 300 K. Another order, even of nearly the same energy, can halve or double a heavy mass.", "Values are capped at 50 mₑ. A heavier mass is only rough, and the interpolation's noise can make it far too light.", "These masses can depend strongly on the U, and with the same U two codes differed by a quarter in one of our tests. Real carriers in such a crystal may hop as small polarons, which are left out.", "The remaining notes are on the crystal's structure and ground state.", "The crystal's structure is within 0.1 Å of space group P-1.", "In our tests on oxides, the gap in r²SCAN with a U missed measured ones by 0.5 eV on average, and was about as often too wide as too narrow.", "r²SCAN+U can choose the wrong magnetic order, or give one to a crystal that really has none."], "caution": "Some of these results are doubtful; see the notes after them.", "structure": {"cell": {"a": 6.548, "b": 6.721, "c": 6.724, "alpha": 78.94, "beta": 70.34, "gamma": 70.32}, "sites": [["Co", "1a", 0, 0, 0], ["Co", "1a", 0.0049, 0.6166, 0.3827], ["Co", "1a", 0.5, 0.5014, 0.4991], ["Co", "1a", 0.5081, 0.1153, 0.8823], ["As", "1a", 0.0416, 0.5021, 0.8949], ["As", "1a", 0.4775, 0.6001, 0.9869], ["As", "1a", 0.5199, 0.0171, 0.3961], ["As", "1a", 0.9573, 0.1159, 0.4892], ["O", "1a", 0.0144, 0.6755, 0.0595], ["O", "1a", 0.1292, 0.5782, 0.6345], ["O", "1a", 0.1432, 0.2421, 0.9674], ["O", "1a", 0.2313, 0.1154, 0.463], ["O", "1a", 0.3708, 0.5368, 0.2468], ["O", "1a", 0.3862, 0.8592, 0.9157], ["O", "1a", 0.4457, 0.4493, 0.8316], ["O", "1a", 0.5613, 0.165, 0.5475], ["O", "1a", 0.6125, 0.7577, 0.4642], ["O", "1a", 0.6276, 0.0769, 0.1359], ["O", "1a", 0.7661, 0.5044, 0.9287], ["O", "1a", 0.8574, 0.3767, 0.4186], ["O", "1a", 0.8692, 0.0427, 0.7507], ["O", "1a", 0.991, 0.9415, 0.3229]], "relaxed_in": "r²SCAN+U (U = 2.3 eV on Co)", "starting_structure": "a calculated one from the Materials Project"}, "values": {"electron_mass_mₑ": 0.39, "electron_masses_by_direction_mₑ": {"at 21° from the normal to the bc plane": 0.36, "at 14° from [01−1]": 0.4, "at 15° from [111]": 0.42}, "electron_density_of_states_mass_mₑ": 0.39, "effective_density_of_conduction_states_at_300_K_per_cm3": 6e+18, "distance_to_the_next_conduction_band_of_its_spin_eV": 0.69, "hole_mass_mₑ": 43, "hole_masses_by_direction_mₑ": {"at 9° from [011]": 26, "at 21° from [1−10]": "over 50", "at 16° from [10−1]": "over 50"}, "hole_density_of_states_mass_mₑ": 19, "effective_density_of_valence_states_at_300_K_per_cm3": 2e+21, "distance_to_the_next_valence_band_of_its_spin_eV": 0.0}, "ground_state": {"method": "r²SCAN+U", "program": "dft", "energy_above_hull_meV_per_atom": 20, "magnetic_order": "antiferromagnetic"}, "notes_on_the_results": {"notes": ["Holes: 25.9 mₑ at 9° from [011], 52 at 21° from [1−10] and 86 at 16° from [10−1], with a harmonic mean of 43.1. Their density-of-states mass, with all bands and valleys, is 18.6 mₑ. At the edge's own wavevector, the next band of its spin lies 0.05 eV lower. Among the states within 0.1 eV of the edge, that vertical distance falls to zero.", "The magnetic cell is twice as large as the crystal's primitive cell. That folds the bands, so the next band can be the same one, brought from another wavevector.", "The remaining notes are on the crystal's structure and ground state.", "Another structure of this formula, a measured one (COD 2104872) in space group P-1 too but with its atoms arranged differently, lies 6 meV per atom below the crystal."], "on_the_method": {"known_error": "We have no test on magnets or on bands as narrow as its holes', whose masses depend strongly on the functional and the U, and whose real carriers often hop as small polarons."}}, "run_times": {"this_property": ["r²SCAN+U single point with band energies, 8 runs (44 atoms, 90 k-points, spin-polarised): from 3.6 min (bands at 58 k-points) to 10 min (bands at 228 k-points) on 16 vCPUs (Intel Xeon), summing to 51 min.", "BoltzTraP2, band interpolation and Boltzmann transport (44 atoms, 18 bands, 568 irreducible k-points): 34 s on 4 vCPUs (AMD EPYC).", "Together these used 14 vCPU-hours."]}}